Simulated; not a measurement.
{"formula": "Ru2FeGa", "space_group": "P4/mmm", "property": "magnetocrystalline anisotropy and orbital moments", "method": {"name": "r²SCAN with spin–orbit coupling, in the projected form, by second variation, summed by tetrahedra", "program": "dft", "known_error": "On 20 ferromagnetic metals in our tests, given their measured structures and orders, it had the measured easy direction for 16 and the anisotropy constant within a factor of two for 10, but another order can reverse its sign. r²SCAN has no unique form for spins that can tilt. On 60 random magnets with small cells, in the DFT code but with smearing, older PAW data and coarser k-meshes, the spin–orbit part in its multicollinear form, which we trust less, differed from the projected form's by a median of 21%, and had the other sign for 6. In the projected form, second variation came within 10% of self-consistent runs for 56 of the 58 of those that had both."}, "notes": ["These values belong to the calculated collinear order, which may well not be the real one, and another order would have others.", "The anisotropy is for 0 K, and includes the dipolar energy. We haven't tested the orbital moments against measurements.", "The remaining notes are on the crystal's structure and ground state.", "r²SCAN puts the magnetic metals Cr, Fe and Co too low in energy beside many of their compounds, so one that has been made can seem unstable, most of all where that element is among its competing phases.", "r²SCAN can give a metal moments that are too large, or that the real one lacks, and can choose the wrong order."], "caution": "Some of these results are doubtful; see the notes after them.", "values": {"anisotropy_constant_MJ_per_m3": -0.63, "anisotropy_energy_meV_per_magnetic_atom": -0.21, "easy_plane_at_right_angles_to": "c", "direction_is_clear_of_the_k_point_error": true, "orbital_moments_μB": {"spins along c": {"Ru": 0.01, "Fe": 0.06}, "spins along a": {"Ru": 0.001, "Fe": 0.057}}}, "structure": {"cell": {"a": 2.994, "c": 5.91}, "sites": [["Ru", "2g", 0, 0, 0.2488], ["Fe", "1c", 0.5, 0.5, 0], ["Ga", "1d", 0.5, 0.5, 0.5]], "relaxed_in": "r²SCAN", "starting_structure": "a calculated one from the Alexandria database"}, "ground_state": {"method": "r²SCAN", "program": "dft", "energy_above_hull_meV_per_atom": 50, "magnetic_order": "antiferromagnetic"}, "notes_on_the_results": {"notes": ["In the calculated order, spins are parallel out to 4.23 Å, and opposed in all of the Fe–Fe pairs at 5.91 Å and in none at 5.99 Å. The real crystal's pattern can be another.", "Spin–orbit coupling is added to the collinear state by second variation. In r²SCAN the spin moments within atomic spheres are Ru ±0.40, Fe ±3.16 μB. The magnetic atoms are taken to be those of Fe.", "The spins lie in the plane at right angles to c. Along c they cost 0.207 meV per magnetic atom more, so K = −0.63 MJ/m³, to within about 0.08 from the k-points and how they are summed.", "In meV per magnetic atom, the energy along a less that along c is made of +0.003 from spin–orbit coupling in second variation with smearing, −0.051 from removing the smearing and −0.159 from the dipolar fields between the atoms (without a sample's shape). Half the change in each element's spin–orbit energy is Ru −0.196, Fe +0.242, Ga −0.037. That splits what two elements cause together equally between them, and would add up to the first part if second order were exact. The shares leave out what removing the smearing adds, so they are at best a rough guide to which element causes the anisotropy.", "Orbital moments are means over a site's atoms, projected on orthogonalised (Löwdin) atomic orbitals, in second variation, and positive where parallel to the atom's spin.", "The elements' parts nearly cancel, so second variation may be far off a self-consistent result.", "The dipolar part is summed over the spin density of the run without spin–orbit coupling. It leaves out each atom's field on itself, taking an atom to be all the points that lie nearest to it. With touching spheres as the atoms, it would be −0.158 meV per magnetic atom, in place of −0.159.", "In its projected form, r²SCAN sees the spin density only along the direction that is being tested, so a tilt of the spins away from that direction has no exchange field.", "By the DFT code's own check, second variation's spin–orbit part may be off even in sign, through terms of higher order in the coupling or too coarse a k-mesh.", "The finest k-mesh has 10,800 points. The directions' energies are summed on it by tetrahedra, which have no smearing but converge more slowly with the k-mesh. The density, the spin and orbital moments and the elements' shares have a Gaussian smearing of 0.1 eV. The PAW data and the cutoff, of 561 eV, are the defaults of the DFT code.", "The remaining notes are on the crystal's structure and ground state.", "The crystal lies 50 meV per atom above another structure of this formula, one from the Materials Project in space group Fm-3m.", "A non-collinear magnetic order, of which none was calculated, is likely to be lower."]}, "run_times": {"this_property": ["r²SCAN single point (8 atoms, 400 k-points, spin-polarised): 11 s on 4 vCPUs (Intel Xeon).", "NumPy and SciPy, dipolar sum over the spin density: 2 s on 4 vCPUs (Intel Xeon).", "r²SCAN single point with force-theorem magnetic anisotropy, continued from the converged state, 2 runs (8 atoms, 400 k-points, spin-polarised): 2.9 min (3,200-point k-mesh for the non-self-consistent bands) and 7.6 min (10,800-point k-mesh for the non-self-consistent bands) on 4 vCPUs (Intel Xeon).", "Together these used 43 vCPU-minutes."]}}